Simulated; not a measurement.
{"series": "Pt on Cd's site in different crystals", "what_changes": "the host, in order of its band gap", "about": "These values are gathered from the members' own records, and the series may have further members that aren't given here. A pair of members is compared in the methods that have both. The methods disagree on it if two put it in opposite orders, each by more than any stated margin, and it's otherwise too close to tell if one is within that margin. Signs are counted likewise. A percentage is null where the mean size is within the margin. Agreement between methods doesn't show that they're right.", "quantities": [{"quantity": "the donor level, at which it stops being positive, in eV below the conduction-band bottom", "methods_and_checks": ["Each member is one guest atom in a supercell at one k-point, corrected for the cell's size, and usually by a larger cell in r²SCAN, which in narrow gaps has four. With VASP its structures were searched for in PBEsol and relaxed in r²SCAN, with rVV10 where that is named. The hybrids HSE06 and DD-RSH-CAM, in our DFT code, start mainly from those and from each other's, and r²SCAN's levels are set against HSE06's band edges, so the three aren't independent. Spin–orbit coupling is left out. Where an element has several sites, members may be on different ones. A value that isn't settled is left out, and the members' own records have further doubts. On 104 measured levels r²SCAN was 14% of the gap off on average, which passed our mark. It missed on 3d metals on a site and in Ge. On 105 measured levels HSE06 was 13% of the gap off on average, which passed our mark. It missed on 3d metals on a site, on interstitials and in Ge. On 98 measured levels DD-RSH-CAM was 16% of the gap off on average, which passed our mark. It missed on 3d metals on a site, on interstitials, in Ge, on single acceptors, on interstitial hydrogen and on 3d metals. The tests of the method as it's run here weren't blind: the calculation, and our rules for which values count, were refined after results on those cases had been seen, though nothing was fitted to them. In earlier blind tests against measurement, all three passed our mark on hydrogen and missed it on single donors, and r²SCAN passed it on 3d metals and missed it on single acceptors. A level in the gap is never negative, so the tally of signs says nothing here."], "members": [{"member": "CdSe (P6_3mc)", "r²SCAN+rVV10": 0.95, "HSE06": 1.04, "DD-RSH-CAM": 1.39}, {"member": "CdTe (F-43m)", "note": "It was also given starting structures that our other runs suggested, which other members may have lacked.", "r²SCAN+rVV10": 1.16, "HSE06": 1.28, "DD-RSH-CAM": 1.55}, {"member": "CdS (F-43m)", "r²SCAN": 1.16, "HSE06": 1.26, "DD-RSH-CAM": 1.57}, {"member": "CdS (P6_3mc)", "r²SCAN+rVV10": 1.34, "HSE06": 1.43, "DD-RSH-CAM": 1.75}, {"member": "Mg3CdTe4 (P-43m)", "r²SCAN+rVV10": 2.04, "HSE06": 2.18, "DD-RSH-CAM": 2.61}], "agreement": {"margin": 0.05, "all methods": {"on_each_member's_sign": {"agree": 5, "disagree": 0}, "on_each_pair's_order": {"agree": 9, "disagree": 0, "too_close_to_tell": 1}}, "DD-RSH-CAM against HSE06": {"on_each_member's_sign": {"agree": 5, "disagree": 0}, "on_each_pair's_order": {"agree": 9, "disagree": 0, "too_close_to_tell": 1}, "mean_difference": 0.336, "mean_absolute_difference_as_percent_of_the_mean_size": 23.4, "mean_absolute_difference_in_changes_between_members_as_percent_of_their_mean_size": 14.7}, "r²SCAN+rVV10 against HSE06": {"on_each_member's_sign": {"agree": 4, "disagree": 0}, "on_each_pair's_order": {"agree": 6, "disagree": 0}, "mean_difference": -0.11, "mean_absolute_difference_as_percent_of_the_mean_size": 7.4, "mean_absolute_difference_in_changes_between_members_as_percent_of_their_mean_size": 5.0}}}, {"quantity": "the acceptor level, at which it turns negative, in eV above the valence-band top", "methods_and_checks": ["Each member is one guest atom in a supercell at one k-point, corrected for the cell's size, and usually by a larger cell in r²SCAN, which in narrow gaps has four. With VASP its structures were searched for in PBEsol and relaxed in r²SCAN, with rVV10 where that is named. The hybrids HSE06 and DD-RSH-CAM, in our DFT code, start mainly from those and from each other's, and r²SCAN's levels are set against HSE06's band edges, so the three aren't independent. Spin–orbit coupling is left out. Where an element has several sites, members may be on different ones. A value that isn't settled is left out, and the members' own records have further doubts. On 104 measured levels r²SCAN was 14% of the gap off on average, which passed our mark. It missed on 3d metals on a site and in Ge. On 105 measured levels HSE06 was 13% of the gap off on average, which passed our mark. It missed on 3d metals on a site, on interstitials and in Ge. On 98 measured levels DD-RSH-CAM was 16% of the gap off on average, which passed our mark. It missed on 3d metals on a site, on interstitials, in Ge, on single acceptors, on interstitial hydrogen and on 3d metals. The tests of the method as it's run here weren't blind: the calculation, and our rules for which values count, were refined after results on those cases had been seen, though nothing was fitted to them. In earlier blind tests against measurement, all three passed our mark on hydrogen and missed it on single donors, and r²SCAN passed it on 3d metals and missed it on single acceptors. A level in the gap is never negative, so the tally of signs says nothing here."], "members": [{"member": "CdSe (P6_3mc)", "r²SCAN+rVV10": 1.44, "HSE06": 1.44, "DD-RSH-CAM": 1.73}, {"member": "CdTe (F-43m)", "note": "It was also given starting structures that our other runs suggested, which other members may have lacked.", "r²SCAN+rVV10": 1.06, "HSE06": 0.99, "DD-RSH-CAM": 1.16}, {"member": "CdS (F-43m)", "r²SCAN": 1.76, "HSE06": 1.74, "DD-RSH-CAM": 2.15}, {"member": "CdS (P6_3mc)", "r²SCAN+rVV10": 1.73, "HSE06": 1.76, "DD-RSH-CAM": 2.19}, {"member": "Mg3CdTe4 (P-43m)", "r²SCAN+rVV10": 1.67, "HSE06": 1.55, "DD-RSH-CAM": 1.81}], "agreement": {"margin": 0.05, "all methods": {"on_each_member's_sign": {"agree": 5, "disagree": 0}, "on_each_pair's_order": {"agree": 9, "disagree": 0, "too_close_to_tell": 1}}, "DD-RSH-CAM against HSE06": {"on_each_member's_sign": {"agree": 5, "disagree": 0}, "on_each_pair's_order": {"agree": 9, "disagree": 0, "too_close_to_tell": 1}, "mean_difference": 0.312, "mean_absolute_difference_as_percent_of_the_mean_size": 20.9, "mean_absolute_difference_in_changes_between_members_as_percent_of_their_mean_size": 36.4}, "r²SCAN+rVV10 against HSE06": {"on_each_member's_sign": {"agree": 4, "disagree": 0}, "on_each_pair's_order": {"agree": 6, "disagree": 0}, "mean_difference": 0.04, "mean_absolute_difference_as_percent_of_the_mean_size": 3.8, "mean_absolute_difference_in_changes_between_members_as_percent_of_their_mean_size": 21.5}}}, {"quantity": "formation energy from the elements at 0 K, with the Fermi level in mid-gap, in eV", "methods_and_checks": ["The guest comes from its element at 0 K, and any atom that it replaces returns to its own, so no compound limits their chemical potentials. The Fermi level is in the middle of HSE06's gap, and each method has its own lowest charge there. The elements have r²SCAN's structures and magnetic orders in each method, but for weak moments and moves worth under 0.05 eV, and any change that r²SCAN found in a larger supercell is added in each. Unless it's noted otherwise, the r²SCAN and rev-vdW-DF2 values are VASP's, shifted by our DFT code's difference from it on single points in r²SCAN. The HSE06 value comes from the same code and supercells as its levels, with no dispersion forces. The rev-vdW-DF2 value comes from single points in VASP on r²SCAN's structures and spins, at each charge within 0.5 eV of the lowest in r²SCAN. HSE06's and rev-vdW-DF2's formation energies haven't been checked against measurements."], "members": [{"member": "CdSe (P6_3mc)", "note": "HSE06's value rests on elemental Pt, and a hybrid is poorly suited to a metal with partly filled d bands.", "r²SCAN+rVV10": 2.92, "HSE06": 2.58, "rev-vdW-DF2": 2.69}, {"member": "CdTe (F-43m)", "note": "HSE06's value rests on elemental Pt, and a hybrid is poorly suited to a metal with partly filled d bands. It was also given starting structures that our other runs suggested, which other members may have lacked.", "r²SCAN+rVV10": 2.3, "HSE06": 2.03, "rev-vdW-DF2": 2.08}, {"member": "CdS (F-43m)", "note": "HSE06's value rests on elemental Pt, and a hybrid is poorly suited to a metal with partly filled d bands.", "r²SCAN": 2.94, "HSE06": 2.74, "rev-vdW-DF2": 2.85}, {"member": "CdS (P6_3mc)", "note": "HSE06's value rests on elemental Pt, and a hybrid is poorly suited to a metal with partly filled d bands.", "r²SCAN+rVV10": 3.02, "HSE06": 2.7, "rev-vdW-DF2": 2.89}, {"member": "Mg3CdTe4 (P-43m)", "note": "HSE06's value rests on elemental Pt, and a hybrid is poorly suited to a metal with partly filled d bands.", "r²SCAN+rVV10": 2.57, "HSE06": 2.22, "rev-vdW-DF2": 2.44}], "agreement": {"margin": 0.1, "all methods": {"on_each_member's_sign": {"agree": 5, "disagree": 0}, "on_each_pair's_order": {"agree": 8, "disagree": 0, "too_close_to_tell": 2}}, "rev-vdW-DF2 against HSE06": {"on_each_member's_sign": {"agree": 5, "disagree": 0}, "on_each_pair's_order": {"agree": 9, "disagree": 0, "too_close_to_tell": 1}, "mean_difference": 0.136, "mean_absolute_difference_as_percent_of_the_mean_size": 5.5, "mean_absolute_difference_in_changes_between_members_as_percent_of_their_mean_size": 22.1}, "r²SCAN+rVV10 against HSE06": {"on_each_member's_sign": {"agree": 4, "disagree": 0}, "on_each_pair's_order": {"agree": 5, "disagree": 0, "too_close_to_tell": 1}, "mean_difference": 0.32, "mean_absolute_difference_as_percent_of_the_mean_size": 13.4, "mean_absolute_difference_in_changes_between_members_as_percent_of_their_mean_size": 11.0}}}]}